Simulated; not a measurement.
{"material": "amorphous Si₆₂Mg₁₇Ba₁₁Al₁₀ oxynitride with 20% N", "nominal_atomic_percent": {"Al": 3.97, "Ba": 4.37, "Mg": 6.75, "N": 12.06, "O": 48.23, "Si": 24.62}, "how_its_cells_were_made": "The learned potential PET-MAD-S 1.6 cooled 6 melts of about 100 atoms (starting temperature 3700 to 4300 K) at 80 to 94 K/ps, with its pressure corrected to DFT's, to 45% of their starting temperature, and then to 300 K in a few ps. VASP, in r²SCAN+rVV10 without spin, then relaxed each glass's atoms and volume at 0 K. Springs kept the hot anions from pairing. So fast a quench leaves more disorder than a real glass has, and the composition may really crystallise or unmix.", "cell": "Number 2 of 6. One cell's values scatter about the glass's.", "atoms_in_the_cell": {"Al": 4, "Ba": 5, "Mg": 6, "N": 12, "O": 47, "Si": 24}, "structure": {"method": "A learned potential's quench, last relaxed in r²SCAN+rVV10 by our DFT code.", "cubic_cell_side_angstrom": 10.994, "positions_angstrom": {"Al": [[9.97, 5.24, 8.76], [3.88, 4.77, 4.25], [8.5, 3.6, 0.34], [6.04, 3.59, 4.72]], "Ba": [[9.03, 8.3, 6.9], [5.3, 8.54, 1.44], [10.99, 0.44, 4.42], [9.37, 6.42, 2.68], [7.6, 1.4, 6.81]], "Mg": [[4.03, 4.76, 1.04], [3.93, 7.23, 6.55], [0.65, 9.38, 10.37], [3.84, 1.36, 5.47], [6.02, 0.86, 2.87], [3.07, 2.27, 1.61]], "N": [[7.11, 7.67, 3.27], [7.1, 2.33, 3.92], [9.94, 2.47, 3.23], [4.9, 10.6, 4.45], [9.45, 9.25, 3.28], [9.88, 8.61, 0.39], [2.37, 6.57, 8.9], [2.29, 8.33, 0.28], [0.09, 0.3, 9.71], [4.35, 6.37, 10.76], [2.93, 4.74, 2.72], [5.61, 5.33, 4.14]], "O": [[4.61, 2.09, 9.88], [9.74, 10.76, 7.22], [4.2, 4.39, 8.75], [0.21, 4.11, 8.99], [2.33, 2.61, 8.45], [2.83, 3.59, 10.95], [6.21, 0.8, 0.51], [7.53, 6.48, 5.69], [6.89, 3.87, 6.31], [8.72, 4.48, 4.58], [0.29, 4.52, 1.87], [0.81, 6.75, 6.6], [0.7, 5.42, 4.3], [9.83, 0.15, 1.23], [5.03, 3.03, 1.35], [2.84, 8.83, 6.41], [7.02, 10.23, 2.48], [1.26, 6.99, 2.4], [7.28, 9.49, 10.76], [3.03, 9.08, 2.91], [7.37, 9.65, 5.09], [1.4, 0.03, 7.22], [6.44, 5.35, 9.54], [1.19, 4.08, 6.52], [1.21, 1.92, 1.87], [10.89, 2.04, 7.48], [5.7, 9.69, 7.0], [8.17, 7.5, 9.31], [8.25, 4.1, 1.98], [2.44, 0.45, 4.37], [7.08, 3.0, 10.58], [10.58, 6.86, 8.82], [8.89, 5.05, 10.23], [6.21, 0.04, 9.01], [1.11, 8.85, 8.4], [4.33, 3.12, 4.82], [5.06, 6.87, 8.01], [7.59, 6.99, 0.52], [4.84, 1.14, 7.09], [8.49, 0.77, 10.04], [3.98, 0.53, 2.19], [3.01, 5.73, 5.53], [3.56, 10.21, 8.55], [9.06, 5.11, 7.27], [5.32, 7.88, 5.21], [0.73, 9.62, 1.98], [9.99, 2.54, 0.39]], "Si": [[4.89, 5.81, 9.16], [8.46, 3.21, 3.41], [2.31, 9.73, 7.58], [6.37, 6.77, 4.47], [10.07, 9.62, 1.78], [1.42, 5.36, 2.78], [10.95, 2.86, 1.97], [4.97, 10.81, 7.95], [9.97, 0.92, 10.79], [7.08, 0.05, 10.36], [7.64, 6.14, 10.1], [8.39, 8.3, 10.78], [7.77, 9.23, 3.47], [8.06, 4.95, 6.02], [3.43, 3.2, 9.52], [1.03, 7.18, 8.2], [0.95, 3.23, 7.89], [2.9, 7.09, 10.35], [5.7, 2.34, 0.08], [1.86, 8.45, 1.91], [1.42, 5.49, 5.75], [5.71, 9.5, 5.38], [10.98, 0.47, 8.01], [3.5, 10.63, 3.47]]}}, "density": {"method": "The volume that VASP's r²SCAN+rVV10 gave after the learned potential's quench.", "known_error": "It was 4% from the measured density (root mean square) in 45 oxide glasses and dense films.", "g_per_cm3": 3.17}, "thermal_conductivity": {"method": "Calculated by the harmonic theory of Allen and Feldman, in r²SCAN+rVV10 without spin, by our plane-wave PAW DFT code. That relaxed the cell's atoms again at its volume, to 0.003 eV/Å, and found its force constants by perturbation theory, at 500 eV and Γ. They were interpolated to 4×4×4 wavevectors, with the long-ranged forces of the Born charges. A mode's diffusivity sums its couplings to the others by the heat flux, and we gave that sum's delta function a Gaussian's standard deviation of 1.5 meV, which is four spacings of the lower half of the modes. The modes have Bose–Einstein statistics, and the structure is frozen at every temperature. Anharmonicity, the long free paths of sound waves, any electrons' heat and a film's interfaces are left out.", "known_error": "It usually reads low, and it failed its check on films. For about 55 bulk oxide glasses at room temperature, it gave a median 0.8 of the measured value, and 0.65 to 1.1 for eight in ten. About a quarter of those were measured as diffusivities, which we multiplied by our own heat capacities. For 19 oxide and nitride films the median was 0.8 too, but that range was 0.5 to 1.6, and it predicted the changes between one laboratory's films no better than assuming none. In–Zn and In–Ga–Zn oxides read 0.45 to 0.75, and no oxide of Hf or Zr could be checked. Other temperatures are nearly unchecked, and the cold values can be much lower still, as Si₃N₄'s was at 100 K.", "at_300_k_w_per_m_k": 0.877, "along_x_y_and_z_at_300_k_w_per_m_k": [0.967, 0.896, 0.767], "by_temperature_w_per_m_k": {"100 K": 0.416, "150 K": 0.596, "200 K": 0.722, "250 K": 0.811, "300 K": 0.877, "400 K": 0.964, "500 K": 1.02, "600 K": 1.05}}, "dielectric_response": {"method": "Perturbation theory in r²SCAN+rVV10 by our DFT code, on a shifted 2×2×2 mesh, with the ions' part from the harmonic modes at Γ. One soft mode can dominate that part in a cell.", "known_error": "These weren't themselves checked against measurements. In 356 oxide cells both constants were a median 2% above those of a method in VASP, whose static constant erred by about 25% against measured oxides. That one was 1.6 to 1.8 times too high for five of nine films with much La or Zr, and only 0.4 to 0.6 of the four highest measured constants, those of Nb₂O₅, SrTa₂O₆, LaLuO₃ and a bismuth borate.", "electronic_dielectric_constant": 2.83, "static_dielectric_constant": 9.36, "mean_born_charges_e": {"Al": 2.58, "Ba": 2.64, "Mg": 2.02, "N": -2.08, "O": -1.8, "Si": 3.07}}, "run_times": ["r²SCAN+rVV10 relaxation, perturbation theory with a field and Allen–Feldman sums in our DFT code (98 atoms): 451 s on 16 vCPUs (AMD EPYC)."]}